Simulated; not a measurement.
{"formula": "Nb2NiSe4", "space_group": "C2/m", "property": "band gap", "method": {"name": "HSE06, without phonons or spin–orbit coupling", "program": "dft", "known_error": "In our tests HSE06 left no gap in two magnets that are measured to have one of about 1 eV or more."}, "notes": ["The calculation keeps the crystal's symmetry, so it could miss a gap that needs orbitals or charges to order, or atoms to pair.", "The remaining notes are on the crystal's structure and ground state.", "Without a U, r²SCAN can turn an insulating sulfide or selenide with moments into a metal, as r²SCAN did GaV₄S₈ in our tests, though most such metals had no gap in HSE06 either.", "r²SCAN can give a metal moments that are too large, or that the real one lacks, and can choose the wrong order."], "caution": "The crystal's structure or ground state is in some doubt; see the notes after the results.", "structure": {"cell": {"a": 13.549, "b": 3.533, "c": 6.336, "beta": 117.22}, "sites": [["Ni", "2a", 0, 0, 0], ["Nb", "4i", 0.255, 0, 0.315], ["Se", "4i", 0.1006, 0, 0.4436], ["Se", "4i", 0.3665, 0, 0.0263]], "relaxed_in": "r²SCAN", "starting_structure": "a calculated one from the Alexandria database"}, "values": {"band_gap_eV": 0.0}, "ground_state": {"method": "r²SCAN", "program": "dft", "energy_above_hull_meV_per_atom": 67, "band_gap_eV": 0.0, "magnetic_order": "antiferromagnetic"}, "notes_on_the_results": {"notes": ["The remaining notes are on the crystal's structure and ground state.", "In its magnetic order, a distortion strains the crystal by up to 0.5% and shifts atoms by up to 0.03 Å, which is averaged out in the structure that is given."]}, "run_times": {"this_property": ["HSE06 single point with band energies, 2 runs (14 atoms, 64 k-points, bands at 9 k-points, spin-polarised): 74 s to 2.6 min each on 32 vCPUs (AMD EPYC).", "PBEsol+U single point, 5 runs (14 atoms, 8 k-points, spin-polarised): 9 to 10 s each on 4 vCPUs (AMD EPYC), summing to 47 s.", "PBEsol+U search for the lowest filling of the orbitals (14 atoms, 8 k-points, spin-polarised, light settings): 3.3 min on 4 vCPUs (AMD EPYC).", "Together these used 2.3 vCPU-hours."]}}